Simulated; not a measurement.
{"formula": "Na3Y2NpS6", "space_group": "C2/m", "property": "refractive index and optical absorption", "method": {"name": "r²SCAN by independent particles, moved to HSE06's gap, without excitons, local fields, phonons or spin–orbit coupling", "program": "dft", "known_error": "We have no test on magnets, and in our tests on 54 other crystals with direct gaps over 1.2 eV, it missed the refractive index measured below the gap by 3% on average."}, "notes": ["In a magnet one shift for all transitions is crude, and those within an ion's own shell, which colour many such crystals, are missing. With Np, spin–orbit coupling could lower the edge by anything from almost nothing to about 1.2 eV, and no value from this spectrum is corrected for that. If p, d or f levels of Np form a band edge, spin–orbit coupling mixes them, which can brighten a weak or forbidden transition, though not one that parity forbids, and can shrink the spread between polarisations. r²SCAN misplaces the f levels of Np, so the transitions from or to them are unreliable.", "Spin–orbit coupling, which is left out, splits a partly filled f shell, and may change the gap and this spectrum markedly.", "The onsets share the error of HSE06's gap. We have no test on such magnets, and in our tests on four magnetic dioxides of actinides HSE06 missed the measured gap by 0.3 eV on average.", "The remaining notes are on the crystal's structure and ground state.", "A partly filled 5f shell has several states in r²SCAN, and a calculation can end in one that is up to 0.1 eV per atom above the lowest, with another gap and another ranking of the magnetic orders.", "The ground state's moments on neptunium are the spins alone, without the orbital moments that spin–orbit coupling brings. The real moments on neptunium, and their order, may be quite different, or they may vanish.", "r²SCAN puts the filled 5f levels of neptunium too high and the empty ones too low, so the real gap may be much wider than r²SCAN's.", "With spin–orbit coupling a gap in r²SCAN is usually too narrow, so it needn't be nearer the real one than the gap without.", "r²SCAN can choose the wrong magnetic order, or give one to a crystal that really has none."], "caution": "The crystal's structure or ground state is in some doubt; see the notes after the results.", "structure": {"cell": {"a": 6.965, "b": 12.051, "c": 7.017, "beta": 109.26}, "sites": [["Na", "2a", 0, 0, 0], ["Na", "4g", 0, 0.3329, 0], ["Y", "4h", 0, 0.1661, 0.5], ["Np", "2d", 0, 0.5, 0.5], ["S", "4i", 0.237, 0, 0.7309], ["S", "8j", 0.2469, 0.3302, 0.7297]], "relaxed_in": "r²SCAN", "starting_structure": "a calculated one from the Alexandria database"}, "values": {"refractive_index_at_long_wavelengths": 2.24, "electronic_permittivity": 5.01, "refractive_index_at_589_nm": 2.45, "refractive_index_at_589_nm_by_polarisation": {"nearly perpendicular to the ab plane": 2.22, "at 27° from b": 2.46, "at 27° from a": 2.66}, "birefringence_at_long_wavelengths": 0.21, "birefringence_at_589_nm": 0.445, "abbe_number": null, "onset_of_direct_absorption_at_1_per_μm_eV": 2.23, "onset_above_band_gap_eV": 0.09, "onset_of_direct_absorption_at_10_per_μm_eV": 2.68, "direct_absorption_at_589_nm_per_μm": 0, "efficiency_of_an_ideal_solar_cell_0.5_μm_thick_by_direct_absorption_percent": 17.2}, "ground_state": {"method": "r²SCAN", "program": "dft", "energy_above_hull_meV_per_atom": 2, "magnetic_order": "antiferromagnetic"}, "notes_on_the_results": {"notes": ["Every transition is moved up by 1.01 eV, which makes the least direct gap 2.15 eV, as in HSE06. That is also its band gap, to within 0.02 eV.", "The transition across r²SCAN's least direct gap is weak: its Kane energy 2|p|²/m is 0.08 eV, as a mean over polarisations. That is summed over the 2 transitions within about 0.03 eV of the lowest. The first transition at that point whose mean Kane energy is 1 eV or more lies 2.39 eV higher.", "Some polarisation reaches 1 per μm at 2.21 eV, and at 2.46 eV all of them do, a spread of 0.25 eV. The first polarisation lies at 31° from a and the last at 32° from c, 86° apart.", "Up to 9 eV, the mean ε₂, smoothed by 0.1 eV, has peaks of 1.7 at 2.7 eV, 5.9 at 5.3 eV and 8.5 at 7.9 eV.", "The mean index rises by 0.0946 from 656 to 486 nm, for an Abbe number of 15.4, which doesn't count, since the crystal absorbs at or near those wavelengths.", "Sunlight (AM1.5G) offers 11.9 mA/cm² above the band gap of 2.13 eV, of which a film 500 nm thick on a mirror, with no reflection at its front, absorbs 10.2. With only the radiative loss of a perfect absorber with that gap, a film's efficiency would be 17.2%.", "The remaining notes are on the crystal's structure and ground state.", "The ground state's band edges weren't searched for again with spin–orbit coupling, so its gap with that may be too wide."]}, "run_times": {"this_property": ["HSE06 single point with band energies, 2 runs (48 atoms, 6 k-points, bands at 7 k-points, spin-polarised): 44 to 56 min each on 32 vCPUs.", "PBEsol+U single point, 2 runs (48 atoms, 3 k-points, spin-polarised): 46 s to 3.5 min each on 4 vCPUs (Intel Xeon).", "PBEsol+U single point (48 atoms, 3 k-points, spin-polarised): 5.5 min on 16 vCPUs (Intel Xeon).", "PBEsol+U search for the lowest filling of the orbitals (48 atoms, 3 k-points, spin-polarised, light settings): 2.5 min on 4 vCPUs (Intel Xeon).", "r²SCAN single point with independent-particle optics, with its SCF unconverged, 3 runs (48 atoms, 48 k-points, spin-polarised): from 38 min (293 empty bands) to 62 min (1 k-point for the optics, 157 empty bands) on 16 vCPUs (Intel Xeon), summing to 2.3 h.", "r²SCAN single point with independent-particle optics, 2 runs (48 atoms, 48 k-points, spin-polarised): 33 min (1 k-point for the optics, 157 empty bands) and 2.8 h (293 empty bands, k·p interpolation between the k-points) on 32 vCPUs (Intel Xeon).", "Together these used 199 vCPU-hours."]}}